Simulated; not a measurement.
{"formula": "Ag2CuIBr2", "space_group": "Cmc2_1", "property": "spin–orbit splittings at the band edges", "method": {"name": "r²SCAN with spin–orbit coupling", "program": "dft", "known_error": "In our tests on 11 semiconductors with no atom heavier than tellurium, r²SCAN's split-off energies were typically 5% under the measured ones (in Carrier and Wei, arXiv:cond-mat/0403409), while its gaps are usually too narrow, and its spin splittings have had only one test against measurement (Sakano et al., arXiv:1205.3005)."}, "notes": ["The bands, and so the gap, were made self-consistent with spin–orbit coupling, with no atom moved.", "The remaining notes are on the crystal's structure and ground state.", "r²SCAN binds monovalent Cu in halides too weakly against divalent Cu and the metal, by 0.3 to 0.5 eV for each Cu atom in our tests against measurement. So it makes the real CuCl, CuBr and CuI unstable, and halides with less Cu too stable.", "r²SCAN+rVV10 puts Cu's and Ag's filled d levels too high, so such a compound's gap is typically 1 to 2 eV too narrow, and can close."], "caution": "Some of these results are doubtful; see the notes after them.", "structure": {"cell": {"a": 12.59, "b": 7.553, "c": 7.166}, "sites": [["Ag", "8b", 0.1609, 0.169, 0], ["Cu", "4a", 0, 0.3281, 0.4656], ["I", "4a", 0, 0.3598, 0.8241], ["Br", "8b", 0.1595, 0.1678, 0.373]], "relaxed_in": "r²SCAN+rVV10", "starting_structure": "a calculated one from the Alexandria database"}, "values": {"r²SCAN_gap_without_the_coupling_eV": 1.16, "r²SCAN_gap_with_the_coupling_eV": 1.1, "valence_top_at": "Γ", "conduction_bottom_at": "Γ", "valence_split_off_energy_eV": 0.17, "valence_spin_splitting_meV": 0, "valence_spin_splitting_coefficient_α_eV_Å": "under 0.05", "conduction_spin_splitting_meV": 0, "conduction_spin_splitting_coefficient_α_eV_Å": 0.09}, "ground_state": {"method": "r²SCAN+rVV10", "program": "dft", "energy_above_hull_meV_per_atom": 52, "magnetic_order": "none"}, "notes_on_the_results": {"notes": ["r²SCAN's gap with the coupling, 1.10 eV, is well under HSE06's with spin–orbit coupling, 2.10, which can make the spin splittings many times too large.", "Without the coupling, the valence edge at Γ has three levels within 19 meV. With it, the second pair of levels there lies 12 meV lower than the first, and the third 176 meV lower. That fits one threefold level which the crystal field has split, with a split-off energy of 170 meV, though the levels' orbitals weren't examined.", "Without the coupling, the conduction edge isn't a threefold level that lies clear of the other bands, so it gets no split-off energy.", "Spins at the valence edge: the band's two branches lie within 1 meV of each other. Near Γ they have no splitting that is linear in k, or one with a coefficient under 0.05 eV Å. The fit gives about 0.010, which is too small to be resolved here.", "Spins at the conduction edge: the band's two branches lie within 1 meV of each other. Near Γ they part by 2αk, with a linear coefficient α of 0.09 eV Å across [0 0 1] and next to nothing along it. The spins circle round the point at right angles to k, in Rashba's pattern. Their component along any one axis makes up at most 52% of their squared length, with each direction of k weighted by its splitting squared. Rashba's pattern makes up 100% of the spins' squared length, with the same weights."]}, "run_times": {"this_property": ["r²SCAN single point, 2 runs (12 atoms): 16 s (36 k-points) and 32 s (120 k-points) on 4 vCPUs (Intel Xeon).", "r²SCAN single point with band energies (12 atoms, 36 k-points, bands at 51 k-points): 14 s on 16 vCPUs (Intel Xeon).", "r²SCAN single point with band energies (12 atoms, 36 k-points, bands at 4 k-points): 18 s on 4 vCPUs (Intel Xeon).", "r²SCAN+SOC single point with band energies (12 atoms, 36 k-points, with a search for the band edges over many further k-points): 81 s on 16 vCPUs (Intel Xeon).", "Together these used 30 vCPU-minutes."]}}